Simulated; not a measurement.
{"formula": "Rb2PdCrS4", "space_group": "Fddd", "property": "orbital make-up of the electronic states", "method": {"name": "r²SCAN+rVV10, with Löwdin's projections of the states", "program": "our DFT code", "known_error": "In our tests on 61 crystals, our DFT code and VASP agreed within 0.05 eV on a centre and 1 point on a share nine times in ten, but another choice of orbitals often changes a share by 10 to 60% of itself, and typically moves a centre by 0.1 eV, or by 0.3 for an early metal's d and 0.7 for a metal's p."}, "notes": ["Our DFT code projects the states on free atoms' orbitals, made orthogonal by Löwdin's method, and our own script averages over energy, so counts and shares are approximate.", "A shell's centre is the mean energy of the middle 80% of its filled states, over all its element's atoms, and its marks are the means around their 10% and 90% points. Its count includes its share of the bonds, so a formally empty shell has one too.", "Energies are from the valence-band top, and states are counted down to −12 eV, or −17 for Rb 4p, Cr 3d and S 3p. A shell may have gaps between its marks, so its centre is a mean and needn't be a level. Weight in a distant band can pull a mark far out, and the centre too.", "The shares of the highest filled and the lowest empty state are means over any states that are degenerate with them. Those within 0.3 eV can differ, since a flatter band nearby can outweigh that state.", "The rest of the states lies in shells that aren't named, such as most elements' outer s, or in no orbital, as between the atoms. Most metals' empty p shells aren't projected on, so their neighbours' counts and shares take in part of that weight.", "These states are calculated without spin–orbit coupling, which would split Rb 4p."], "caution": "The crystal's structure or ground state is in some doubt; see the notes after the results.", "structure": {"origin_choice": 2, "cell": {"a": 5.445, "b": 13.255, "c": 22.777}, "sites": [["Rb", "16g", 0.125, 0.125, 0.4443], ["Pd", "8a", 0.125, 0.125, 0.125], ["Cr", "8b", 0.125, 0.125, 0.625], ["S", "32h", 0.0891, 0.2796, 0.9301]], "relaxed_in": "r²SCAN+rVV10", "starting_structure": "a calculated one from the Alexandria database"}, "values": {"filled_shells": {"Rb 4p": {"electrons_per_atom": 6.0, "centre_eV": -11.02, "lower_mark_eV": -11.1, "upper_mark_eV": -10.9}, "Pd 4d": {"electrons_per_atom": 9.0, "centre_eV": -2.96, "lower_mark_eV": -4.8, "upper_mark_eV": -0.6}, "Cr 3d": {"electrons_per_atom": 5.1, "centre_eV": -3.29, "lower_mark_eV": null, "upper_mark_eV": -1.3}, "S 3p": {"electrons_per_atom": 4.6, "centre_eV": -3.25, "lower_mark_eV": -4.8, "upper_mark_eV": -0.7}}, "shares_within_0.3_eV_of_the_valence_band_top_percent": {"S 3p": 64, "Pd 4d": 27, "Cr 3d": 6, "the rest": 3}, "shares_within_0.3_eV_of_the_conduction_band_bottom_percent": {"Cr 3d": 56, "S 3p": 35, "Pd 4d": 2, "the rest": 7}, "shares_of_the_highest_filled_state_percent": {"S 3p": 68, "Pd 4d": 27, "Cr 3d": 3, "the rest": 2}, "shares_of_the_lowest_empty_state_percent": {"Cr 3d": 56, "S 3p": 28, "Pd 4d": 4, "the rest": 13}}, "ground_state": {"method": "r²SCAN+rVV10", "program": "our DFT code", "energy_above_hull_meV_per_atom": 115, "magnetic_order": "none"}, "notes_on_the_results": {"notes": ["Part of Cr 3d lies far down, among the s bands, which pull its lower mark down to −6.6 eV, so that isn't given as a value.", "The highest energy at which Rb 4p holds most of the states is −10.89 eV, and the next band begins 5.25 eV above that.", "The remaining notes are on the crystal's structure and ground state.", "In r²SCAN+rVV10, a gap as narrow as this crystal's is often half the real one, or less."]}, "run_times": {"this_property": ["Our DFT code, r²SCAN+rVV10 single point with density of states (16 atoms, 6×6×6 k-mesh, 11×11×11 k-mesh for the density of states): 1.7 min on 16 vCPUs (Intel Xeon)."]}}